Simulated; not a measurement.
{"formula": "Ca2AgAl7", "space_group": "P4mm", "property": "relaxed structure and formation energy", "method": {"name": "r²SCAN", "program": "dft", "known_error": "On alloys and other crystals with few anions or none in our tests, it missed measured formation enthalpies by 0.05 eV per atom and volumes by 1.5% on average. Its competing phases and elements may have used any of our builds. Put on one zero, their energies agreed within 0.13 meV per atom in nine of ten, but about one magnetic run in fifty ended in another state."}, "notes": ["A learned potential took the relaxation's first steps, and DFT finished it. No distortion of lower symmetry was looked for, except any that an order of spins or orbitals brings, so the crystal may be unstable against one.", "The hull is built from a list of measured and predicted phases of these elements, in the same method. Most of those were relaxed by a learned potential and then loosely by DFT, which in a few left the potential's cell as it was.", "In our tests the cohesive energies of 22 transition metals missed by 0.4 eV per atom on average, and a compound carries its elements' errors in proportion.", "The states at the Fermi level are averaged over about 0.1 eV.", "A label such as Ca1 counts that element's sites, in the structure's order.", "The formation energy is relative to fcc Ca, fcc Ag and fcc Al."], "caution": "Some of these results are doubtful; see the notes after them.", "values": {"formation_energy_eV_per_atom": -0.278, "energy_above_hull_meV_per_atom": 0, "cohesive_energy_eV_per_atom": 3.5, "band_gap_eV": 0.0, "states_at_fermi_level_per_eV_per_atom": 0.23, "unenhanced_sommerfeld_coefficient_mJ_per_K2_per_mol_of_atoms": 0.54, "density_g_per_cm3": 3.04, "volume_Å3_per_atom": 20.6, "magnetic_order": "none", "dimensions_of_bonding": 3, "is_polar": true, "nearest_neighbours_Å": {"Ag–Al": 2.55, "Al–Al": 2.57, "Ca–Al": 3.23, "Ca–Ag": 3.24}, "neighbours": {"Ca1": "16 Al at 3.23 to 3.61 Å", "Ca2": "4 Ag at 3.24 Å and 12 Al (4 at 3.24, 4 at 3.56 and 4 at 3.61 Å)", "Ag": "5 Al (1 at 2.55 and 4 at 2.64 Å) and 4 Ca at 3.24 Å", "Al1": "1 Ag at 2.55 Å, 4 Al at 2.68 Å and 4 Ca at 3.24 Å", "Al2 and Al3": "5 Al at 2.57 to 2.66 Å and 4 Ca at 3.23 to 3.25 Å", "Al4": "2 Ag at 2.64 Å, 6 Al (2 at 2.66 and 4 at 2.98 Å) and 4 Ca (2 at 3.56 and 2 at 3.57 Å) [distorted cuboctahedron]", "Al5": "8 Al (2 at 2.66, 2 at 2.68 and 4 at 2.98 Å) and 4 Ca at 3.61 Å [distorted cuboctahedron]"}, "lowest_mixture_of_other_formulas": [{"formula": "Ca3Ag2Al7", "space_group": "R-3m", "share_of_atoms": 0.6, "formation_energy_eV_per_atom": -0.338, "structure_is_from": "the Materials Project"}, {"formula": "Al", "share_of_atoms": 0.25}, {"formula": "CaAl2", "space_group": "Fd-3m", "share_of_atoms": 0.15, "formation_energy_eV_per_atom": -0.363, "structure_is_from": "the Materials Project"}], "energy_above_that_mixture_meV_per_atom": -21}, "structure": {"cell": {"a": 4.211, "c": 11.619}, "sites": [["Ca", "1a", 0, 0, 0], ["Ca", "1b", 0.5, 0.5, 0.4951], ["Ag", "1a", 0, 0, 0.3855], ["Al", "1a", 0, 0, 0.6051], ["Al", "1b", 0.5, 0.5, 0.1085], ["Al", "1b", 0.5, 0.5, 0.8872], ["Al", "2c", 0.5, 0, 0.2482], ["Al", "2c", 0.5, 0, 0.7474]], "relaxed_in": "r²SCAN", "before_relaxation": {"source": "a guess, made by putting other elements into another crystal's structure, and relaxing or resizing it with learned potentials", "space_group": "P4mm", "cell": {"a": 4.247, "c": 11.456}, "sites": [["Ca", "1a", 0, 0, 0], ["Ca", "1b", 0.5, 0.5, 0.497], ["Ag", "1a", 0, 0, 0.3849], ["Al", "1a", 0, 0, 0.6066], ["Al", "1b", 0.5, 0.5, 0.1085], ["Al", "1b", 0.5, 0.5, 0.8859], ["Al", "2c", 0.5, 0, 0.2472], ["Al", "2c", 0.5, 0, 0.7471]]}}, "notes_on_the_results": {"notes": ["Learned potentials relaxed some other structures of this formula and put them higher, and DFT didn't calculate them, so one may still be lower. The nearest is in space group P-4m2, and is estimated to lie about 30 meV per atom higher.", "The relaxed crystal is itself among the listed phases, one built by analogy with a form of Ca₂AuGa₇.", "No moments survive from a start with parallel spins."]}, "run_times": {"relaxation_and_ground_state": ["The learned potential PET-MAD, first guess at the structure, which DFT may not use (10 atoms): 14 s on 4 vCPUs (AMD EPYC).", "r²SCAN single point, 4 runs (10 atoms): from 8 s (144 k-points, light settings) to 17 s (144 k-points, spin-polarised, light settings) on 4 vCPUs (AMD EPYC), summing to 53 s.", "r²SCAN relaxation, 2 runs (10 atoms): 9 s (196 k-points, 6 steps) and 14 s (432 k-points, 5 steps) on 16 vCPUs (AMD EPYC).", "r²SCAN single point with band energies (10 atoms, 256 k-points, bands at 121 k-points): 9 s on 16 vCPUs (AMD EPYC).", "Together these used 13 vCPU-minutes."]}}